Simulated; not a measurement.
{"formula": "Ta5Si3", "space_group": "I4/mcm", "property": "relaxed structure and ground state", "method": {"name": "SCAN", "program": "VASP 6.6.1", "in_general": "The crystal is relaxed with density functional theory in VASP, a plane-wave PAW code, using SCAN, a meta-GGA functional, with spin. DFT starts from a learned potential's guess (PET-MAD or PET-OMat) where that lies near the starting structure, and from the starting structure too where the guess goes far. A few collinear magnetic orders are tried wherever a moment survives, and the relaxation keeps the starting symmetry unless such an order lowers it. All this is at 0 K, for perfectly ordered crystals, without zero-point energy, spin–orbit coupling, a Hubbard U or long-range dispersion forces. VASP gives the energies, forces and stresses, and our own optimiser moves the atoms and the cell, with the stress corrected for the finite cutoff."}, "values": {"volume_Å3_per_atom": 15.56, "density_g_per_cm3": 13.19, "formation_energy_eV_per_atom": -0.586, "band_gap_eV": 0.0, "magnetic_order": "none"}, "structure": {"cell": {"a": 6.501, "c": 11.782}, "sites": [["Ta", "4c", 0, 0, 0], ["Ta", "16l", 0.165, 0.665, 0.1506], ["Si", "4a", 0, 0, 0.25], ["Si", "8h", 0.37, 0.87, 0]], "relaxed_in": "SCAN", "starting_structure": "a measured one from the Crystallography Open Database", "before_relaxation": {"space_group": "I4/mcm", "cell": {"a": 6.517, "c": 11.873}, "sites": [["Ta", "4c", 0, 0, 0], ["Ta", "16l", 0.166, 0.666, 0.15], ["Si", "4a", 0, 0, 0.25], ["Si", "8h", 0.375, 0.875, 0]]}}, "measured": ["Measured at an unlisted temperature: a = 6.517 Å and c = 11.873 Å (Planseeberichte für Pulvermetallurgie 9, 54, 1961; COD 1528331). The relaxed volume is 1.2% smaller. In the measured cell, the relaxed fractional coordinates put every atom within 0.05 Å of its measured place. One Si atom's nearest Si in the measured crystal lies at 2.30 Å, and in the relaxed one those two lie 2.39 Å apart. Either the calculation or the measurement may be at fault, since published coordinates are often much less sure than the cell."], "notes_on_the_results": {"notes": ["Relaxed Ta₅Si₃: space group I4/mcm, 16 atoms in the primitive cell, 15.56 Å³ per atom, 13.19 g/cm³", "Neighbours: Ta1 has 6 Si (4 at 2.55 and 2 at 2.95 Å) and 8 Ta at 3.01 Å. Ta2 has 5 Si (1 at 2.59, 2 at 2.62 and 2 at 2.70 Å) and 10 Ta at 2.82 to 3.43 Å. Si1 has 10 Ta (8 at 2.70 and 2 at 2.95 Å). Si2 has 1 Si at 2.39 Å and 8 Ta (2 at 2.55, 2 at 2.59 and 4 at 2.62 Å).", "Formation energy: −0.586 eV per atom, from bcc Ta (space group Im-3m) and Si (space group Fd-3m).", "Magnetism: no moments. No lower state came from starting with parallel spins.", "Band gap (SCAN): none, so it is a metal. The density of states at the Fermi level, averaged over about 0.1 eV, is 0.32 per eV per atom."]}, "run_times": {"this_calculation": ["VASP, SCAN single point, 3 runs (16 atoms, light settings): from 3.9 min (16 k-points, spin-polarised) to 24 min (5×5×5 k-mesh, spin-polarised) on 4 vCPUs, summing to 45 min.", "VASP, SCAN single point (16 atoms, 200 k-points): 8.2 min on 16 vCPUs (AMD EPYC).", "The learned potential PET-OMat, finite-difference Hessian to precondition DFT's relaxation, 2 runs (16 atoms): 7 to 8 s each on 4 vCPUs.", "VASP, SCAN relaxation, 2 runs (16 atoms, 3 steps): 4.9 min (75 k-points) and 18 min (200 k-points) on 16 vCPUs.", "VASP, SCAN single point with band energies (16 atoms, 200 k-points, bands at 61 k-points): 14 min on 16 vCPUs (AMD EPYC).", "Together these used 15 vCPU-hours."]}}